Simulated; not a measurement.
{"formula": "Nb3B4", "space_group": "Immm", "property": "shifts of the vibrations at Γ with pressure", "method": {"name": "harmonic modes at Γ, from force constants by perturbation theory in r²SCAN, in cells with 2% less and more volume, with the shape and atoms relaxed", "program": "The DFT code, with our own scripts for the modes and their slopes", "known_error": "In our only test on a metal, Sb, the slope was nearly twice the measured one, while in 14 insulators without moments, half of 62 measured slopes, all under 10 cm⁻¹ per GPa, were met within 0.4."}, "notes": ["A Grüneisen parameter is −d ln ν/d ln V, and a slope is that times the frequency over the bulk modulus, both at zero pressure and 0 K.", "In our tests, two codes' Grüneisen parameters differed by up to 0.15 for lines above 170 cm⁻¹, and mostly by up to 0.4 for those from 90 to 150, and none under 90 was compared.", "The k-points can move a metal's low modes far: in our tests a denser mesh raised one by half in one metal, and made a large imaginary one real in another."], "caution": "Some of these results are doubtful; see the notes after them.", "structure": {"cell": {"a": 3.145, "b": 3.302, "c": 14.096}, "sites": [["Nb", "2a", 0, 0, 0], ["Nb", "4j", 0.5, 0, 0.185], ["B", "4i", 0, 0, 0.4358], ["B", "4j", 0.5, 0, 0.3678]], "relaxed_in": "r²SCAN", "starting_structure": "a calculated one from the Materials Project"}, "values": {"highest_mode_slope_cm-1_per_GPa": 4.3, "highest_mode_gruneisen_parameter": 1.65, "least_gruneisen_parameter_of_modes_from_50_cm-1": 1.25, "modes": [{"frequency_cm-1": 196, "symmetry": "B3u", "allowed_in": "infrared", "gruneisen_parameter": 1.6, "slope_cm-1_per_GPa": 1.1, "kinetic_energy_and_motion": "Nb 98%"}, {"frequency_cm-1": 203, "symmetry": "B3g", "allowed_in": "Raman", "gruneisen_parameter": 1.63, "slope_cm-1_per_GPa": 1.2, "kinetic_energy_and_motion": "Nb 94%"}, {"frequency_cm-1": 206, "symmetry": "B2u", "allowed_in": "infrared", "gruneisen_parameter": 1.88, "slope_cm-1_per_GPa": 1.4, "kinetic_energy_and_motion": "Nb 99%"}, {"frequency_cm-1": 207, "symmetry": "B2g", "allowed_in": "Raman", "gruneisen_parameter": 1.54, "slope_cm-1_per_GPa": 1.1, "kinetic_energy_and_motion": "Nb 95%"}, {"frequency_cm-1": 266, "symmetry": "B1u", "allowed_in": "infrared", "gruneisen_parameter": 1.61, "slope_cm-1_per_GPa": 1.5, "kinetic_energy_and_motion": "Nb 100%"}, {"frequency_cm-1": 270, "symmetry": "Ag", "allowed_in": "Raman", "gruneisen_parameter": 1.91, "slope_cm-1_per_GPa": 1.8, "kinetic_energy_and_motion": "Nb 100%"}, {"frequency_cm-1": 448, "symmetry": "B3u", "allowed_in": "infrared", "gruneisen_parameter": 1.58, "slope_cm-1_per_GPa": 2.5, "kinetic_energy_and_motion": "B 87%"}, {"frequency_cm-1": 464, "symmetry": "B1u", "allowed_in": "infrared", "gruneisen_parameter": 1.68, "slope_cm-1_per_GPa": 2.8, "kinetic_energy_and_motion": "B 87%"}, {"frequency_cm-1": 493, "symmetry": "B2g", "allowed_in": "Raman", "gruneisen_parameter": 1.28, "slope_cm-1_per_GPa": 2.2, "kinetic_energy_and_motion": "B 95%"}, {"frequency_cm-1": 534, "symmetry": "B2u", "allowed_in": "infrared", "gruneisen_parameter": 1.42, "slope_cm-1_per_GPa": 2.7, "kinetic_energy_and_motion": "B 99%"}, {"frequency_cm-1": 540, "symmetry": "B2u", "allowed_in": "infrared", "gruneisen_parameter": 1.7, "slope_cm-1_per_GPa": 3.2, "kinetic_energy_and_motion": "B 87%"}, {"frequency_cm-1": 544, "symmetry": "B3g", "allowed_in": "Raman", "gruneisen_parameter": 1.54, "slope_cm-1_per_GPa": 3.0, "kinetic_energy_and_motion": "B 95%"}, {"frequency_cm-1": 545, "symmetry": "Ag", "allowed_in": "Raman", "gruneisen_parameter": 1.61, "slope_cm-1_per_GPa": 3.1, "kinetic_energy_and_motion": "B 100%"}, {"frequency_cm-1": 563, "symmetry": "B3g", "allowed_in": "Raman", "gruneisen_parameter": 1.37, "slope_cm-1_per_GPa": 2.7, "kinetic_energy_and_motion": "B 99%"}, {"frequency_cm-1": 655, "symmetry": "B1u", "allowed_in": "infrared", "gruneisen_parameter": 1.25, "slope_cm-1_per_GPa": 2.9, "kinetic_energy_and_motion": "B 100%; stretches B–B"}, {"frequency_cm-1": 682, "symmetry": "B3u", "allowed_in": "infrared", "gruneisen_parameter": 1.72, "slope_cm-1_per_GPa": 4.1, "kinetic_energy_and_motion": "B 98%; stretches B–B"}, {"frequency_cm-1": 698, "symmetry": "B2g", "allowed_in": "Raman", "gruneisen_parameter": 1.65, "slope_cm-1_per_GPa": 4.1, "kinetic_energy_and_motion": "B 100%; stretches B–B"}, {"frequency_cm-1": 744, "symmetry": "Ag", "allowed_in": "Raman", "gruneisen_parameter": 1.65, "slope_cm-1_per_GPa": 4.3, "kinetic_energy_and_motion": "B 100%; stretches B–B"}], "bulk_modulus_GPa": 283, "percent_change_of_axes_for_1_percent_of_volume": {"a": 0.31, "b": 0.37, "c": 0.33}}, "ground_state": {"method": "r²SCAN", "program": "dft", "energy_above_hull_meV_per_atom": 0, "magnetic_order": "none"}, "notes_on_the_results": {"notes": ["If it's really a metal, free electrons largely hide the infrared lines.", "A separate calculation of its harmonic spectrum, by frozen waves, found no imaginary mode at its own wavevectors."]}, "run_times": {"this_property": ["r²SCAN relaxation in a fixed cell, 6 runs (7 atoms, 1,296 k-points): from 6 s (2 steps) to 9 s (4 steps) on 16 vCPUs (AMD EPYC), summing to 45 s.", "r²SCAN DFPT Γ-point phonons with their ground state, 3 runs (7 atoms, 1,296 k-points): 6.3 to 8.1 min each on 16 vCPUs (AMD EPYC), summing to 22 min.", "Together these used 6.0 vCPU-hours."]}}